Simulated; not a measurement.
{"material": "amorphous Si₇₆La₂₄ oxynitride with 66% N", "family": "silicate glasses and oxynitrides", "design": {"base": "Si", "second": "La", "second_percent": 24, "third": null, "third_percent": 0, "fourth": null, "fourth_percent": 0, "nitrogen": 66}, "nominal_atomic_percent": {"La": 9.94, "N": 38.65, "O": 19.91, "Si": 31.49}, "method": "One cell of this glass, which learned potentials quenched from the melt and DFT then relaxed. One cell's values scatter about the glass's. Springs kept the hot anions from pairing. So fast a quench leaves more disorder than a real glass has, and the composition may really crystallise or unmix. VASP then calculated the cells in r²SCAN+rVV10 at one k-point, without spin. A cell counts as relaxed if no force is over 0.15 eV/Å. A learned potential proposes how the ions follow a strain or a field, and directions in which it slides are pinned. That can leave one cell's modulus a fifth too high. The moduli are Voigt's averages, an upper bound. Neighbours are counted within 1.32 times the cation's usual distance to its three nearest anions, and their means are over the cations. The mean bond length averages each kind of bond's median. The formation energy is from the elements' crystals and molecules, whose runs had their own cutoff and k-meshes, with no correction. The electrons' responses are plain r²SCAN's. The spectrum is of independent electrons on a finer mesh, with the empty bands raised by HSE06's shift. Tauc's line is fitted where α is 30,000 to 200,000 per cm, and no gap is given where it ends well below the cells' lowest transitions. The index is at 633 nm, from ε∞ in a finite field, with that spectrum's dispersion.", "check_against_measurements": {"summary": "Against measurements on dense films and bulk glasses of oxides and oxynitrides, this method's mean error, and its root-mean-square error in a change, were: density 1% low and 5% (45 cases); Young's modulus 18% low and 21% (29 cases); index 1% high and 3% (34 cases); dielectric constant κ 3% low and 37% (76 cases); Tauc gap 13% low and 23% (31 cases, and 1 with no value). Over amorphous materials of all sorts, they were 1% high and 2% for 50 bond lengths, and 1% high and 13% for 53 coordination numbers. No formation energy or thermal conductivity was compared.", "properties": {"density": {"bar": "met", "least_change_taken_as_resolved": "12%"}, "Young's modulus": {"bar": "missed, with an error in a change of 21% (23% among films), against a bar of 11% and 64% for predicting no change", "least_change_taken_as_resolved": "26%"}, "refractive index": {"bar": "missed, with an error in a change of 4.1% among films, against a bar of 3.5% and 19% for predicting no change", "least_change_taken_as_resolved": "7%"}, "dielectric constant κ": {"bar": "missed, with an error in a change of 37% (45% among films), against a bar of 15% and 90% for predicting no change", "least_change_taken_as_resolved": "45%"}, "Tauc gap": {"bar": "missed, with an error in a change of 23%, against a bar of 9% and 39% for predicting no change", "least_change_taken_as_resolved": "26%"}, "mean bond length": {"bar": "missed, with an error in a change of 2.7% among films, against a bar of 2% and 22% for predicting no change", "least_change_taken_as_resolved": "4%"}, "mean coordination number": {"bar": "missed, with an error in a change of 13% (15% among films), against a bar of 10% and 69% for predicting no change", "least_change_taken_as_resolved": "17%"}}}, "atoms_in_the_cell": {"La": 10, "N": 38, "O": 20, "Si": 31}, "density_g_per_cm3": 4.098, "youngs_modulus_gpa": 152.526, "mean_coordination": 4.707, "mean_bond_length_angstrom": 2.025, "formation_energy_ev_per_atom": -1.905, "bulk_modulus_gpa": 106.288, "shear_modulus_gpa": 60.486, "failures": [], "structure_from_the_learned_potential": {"cubic_cell_side_angstrom": 10.808, "positions_angstrom": {"La": [[4.182, 8.692, 5.06], [2.529, 1.803, 5.254], [2.233, 9.931, 10.368], [8.341, 4.516, 6.278], [7.409, 6.081, 0.438], [7.851, 9.649, 2.975], [3.121, 5.029, 2.127], [7.13, 8.901, 8.6], [6.164, 0.856, 5.665], [0.473, 8.158, 3.681]], "N": [[4.395, 1.238, 7.351], [10.067, 0.914, 8.885], [4.053, 2.69, 9.836], [8.942, 7.779, 9.974], [8.816, 10.37, 0.163], [7.229, 3.177, 2.35], [10.41, 3.023, 2.305], [9.115, 4.748, 10.207], [1.739, 1.022, 3.179], [3.404, 7.687, 0.34], [4.772, 10.219, 9.676], [2.914, 3.594, 7.414], [2.832, 9.149, 2.681], [2.047, 1.19, 8.783], [0.532, 10.648, 6.691], [2.992, 6.294, 8.271], [0.937, 5.367, 6.62], [8.998, 7.211, 4.582], [8.578, 0.716, 6.488], [5.382, 4.675, 8.076], [8.719, 2.068, 0.19], [0.763, 5.699, 3.405], [0.705, 8.117, 8.037], [4.446, 7.003, 3.211], [1.916, 8.015, 5.886], [6.61, 3.553, 10.463], [6.9, 5.479, 4.175], [5.487, 7.268, 8.957], [8.298, 2.986, 8.206], [8.986, 5.481, 2.231], [6.3, 0.906, 0.783], [4.497, 5.317, 10.699], [4.693, 6.099, 6.067], [3.611, 0.545, 1.123], [4.241, 0.254, 4.175], [4.755, 4.231, 3.773], [0.56, 0.78, 0.693], [7.34, 6.878, 6.965]], "O": [[4.678, 2.944, 1.489], [2.928, 9.673, 7.719], [8.972, 8.927, 6.736], [2.156, 2.844, 1.224], [9.709, 8.576, 1.933], [0.246, 8.795, 10.556], [5.327, 9.255, 1.468], [8.62, 0.97, 2.794], [6.921, 2.965, 5.059], [0.739, 3.898, 9.157], [10.06, 4.114, 4.999], [7.277, 7.408, 2.352], [6.9, 8.932, 5.049], [5.438, 9.702, 7.064], [0.442, 6.292, 9.594], [0.6, 4.992, 0.893], [0.534, 2.546, 6.991], [1.971, 3.816, 4.618], [9.849, 9.923, 4.508], [7.397, 0.631, 9.012]], "Si": [[3.514, 2.196, 0.588], [8.604, 1.364, 8.016], [10.571, 7.7, 9.371], [7.64, 0.705, 10.631], [6.428, 3.837, 3.773], [3.116, 0.041, 2.856], [1.228, 3.938, 7.601], [5.845, 6.344, 7.536], [10.516, 4.827, 2.308], [0.709, 4.794, 4.877], [5.123, 4.094, 9.722], [6.221, 2.646, 1.096], [1.671, 6.84, 7.24], [4.383, 10.479, 8.045], [0.93, 1.857, 1.946], [0.64, 1.139, 7.914], [3.374, 2.153, 8.361], [4.048, 6.737, 9.841], [8.239, 3.407, 9.824], [4.015, 8.165, 1.884], [9.529, 8.858, 0.38], [10.035, 0.876, 10.591], [5.03, 10.572, 0.487], [8.141, 6.401, 3.358], [8.813, 2.391, 2.135], [8.026, 7.918, 5.76], [5.161, 5.813, 4.317], [3.849, 5.058, 7.322], [9.675, 10.321, 6.05], [1.48, 9.249, 7.014], [10.767, 4.893, 10.199]]}}, "structure_relaxed_by_dft": {"cubic_cell_side_angstrom": 10.803, "positions_angstrom": {"La": [[4.196, 8.694, 5.053], [2.536, 1.817, 5.254], [2.231, 9.91, 10.35], [8.345, 4.508, 6.286], [7.372, 6.078, 0.42], [7.849, 9.633, 2.973], [3.098, 4.997, 2.149], [7.147, 8.914, 8.577], [6.165, 0.865, 5.657], [0.478, 8.168, 3.67]], "N": [[4.396, 1.242, 7.346], [10.065, 0.905, 8.887], [4.048, 2.694, 9.832], [8.928, 7.771, 9.962], [8.787, 10.356, 0.17], [7.221, 3.181, 2.357], [10.407, 3.012, 2.307], [9.105, 4.759, 10.195], [1.757, 1.027, 3.181], [3.415, 7.702, 0.331], [4.779, 10.208, 9.67], [2.909, 3.605, 7.412], [2.837, 9.147, 2.685], [2.048, 1.199, 8.779], [0.532, 10.647, 6.689], [2.998, 6.298, 8.27], [0.934, 5.376, 6.614], [8.997, 7.215, 4.556], [8.566, 0.698, 6.493], [5.385, 4.672, 8.077], [8.718, 2.064, 0.2], [0.76, 5.706, 3.399], [0.714, 8.123, 8.042], [4.435, 6.989, 3.212], [1.923, 8.018, 5.884], [6.611, 3.549, 10.464], [6.896, 5.483, 4.169], [5.512, 7.257, 8.961], [8.295, 2.983, 8.204], [8.981, 5.47, 2.221], [6.285, 0.916, 0.791], [4.508, 5.322, 10.699], [4.701, 6.088, 6.068], [3.607, 0.537, 1.115], [4.251, 0.256, 4.172], [4.75, 4.216, 3.784], [0.552, 0.751, 0.707], [7.353, 6.866, 6.95]], "O": [[4.659, 2.95, 1.489], [2.933, 9.672, 7.731], [8.99, 8.907, 6.736], [2.143, 2.83, 1.213], [9.699, 8.562, 1.928], [0.232, 8.81, 10.547], [5.331, 9.255, 1.477], [8.585, 0.971, 2.816], [6.925, 2.97, 5.063], [0.737, 3.903, 9.153], [10.053, 4.118, 4.99], [7.274, 7.395, 2.322], [6.911, 8.94, 5.051], [5.439, 9.698, 7.053], [0.436, 6.297, 9.594], [0.608, 4.979, 0.896], [0.531, 2.549, 6.986], [1.975, 3.834, 4.609], [9.849, 9.917, 4.504], [7.383, 0.637, 9.01]], "Si": [[3.504, 2.188, 0.578], [8.6, 1.358, 8.014], [10.561, 7.704, 9.361], [7.625, 0.709, 10.636], [6.424, 3.841, 3.775], [3.123, 0.043, 2.852], [1.222, 3.945, 7.596], [5.862, 6.339, 7.539], [10.508, 4.822, 2.31], [0.707, 4.806, 4.871], [5.122, 4.091, 9.726], [6.209, 2.654, 1.105], [1.676, 6.843, 7.242], [4.392, 10.478, 8.042], [0.921, 1.843, 1.95], [0.641, 1.141, 7.91], [3.375, 2.16, 8.355], [4.061, 6.738, 9.835], [8.239, 3.406, 9.826], [4.013, 8.153, 1.888], [9.506, 8.849, 0.376], [10.025, 0.867, 10.596], [5.028, 10.568, 0.484], [8.141, 6.392, 3.345], [8.805, 2.391, 2.152], [8.038, 7.906, 5.751], [5.151, 5.804, 4.32], [3.855, 5.061, 7.318], [9.673, 10.314, 6.048], [1.484, 9.251, 7.01], [10.762, 4.895, 10.201]]}}, "run_times": ["melt and quench on the learned potential PET-MAD-S 1.6 (with VASP's single points, to correct its pressure), 6 runs (99 to 104 atoms): 3,523 to 9,065 s each on 4 vCPUs (AMD EPYC, Intel Xeon).", "r²SCAN+rVV10 relaxation in VASP, 6 runs (99 to 104 atoms): 258 to 1,079 s each on 16 vCPUs (AMD EPYC, Intel Xeon).", "r²SCAN response to a field in VASP, 4 runs (99 to 101 atoms): 1,915 to 2,732 s each on 16 vCPUs (AMD EPYC).", "r²SCAN+rVV10 force constants in VASP, 4 runs (99 to 101 atoms): 719 to 1,034 s each on 16 vCPUs (AMD EPYC).", "r²SCAN+rVV10 elastic constants in VASP, 6 runs (99 to 104 atoms): 800 to 1,366 s each on 16 vCPUs (AMD EPYC, Intel Xeon).", "HSE06 levels in VASP, 4 runs (99 to 101 atoms): 146 to 227 s each on 16 vCPUs (AMD EPYC, Intel Xeon).", "r²SCAN optical spectrum in VASP, 4 runs (99 to 101 atoms): 506 to 1,023 s each on 16 vCPUs (AMD EPYC, Intel Xeon)."]}